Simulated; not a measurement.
{"formula": "Sc3RhPd2Ga3", "space_group": "P-62m", "property": "plasma frequency and Fermi velocity", "method": {"name": "r²SCAN", "program": "The DFT code and BoltzTraP2 26.3.1", "known_error": "In our tests on 28 metals, its plasma frequencies missed the measured ones by 13% in the median and were mostly too high, most of all in the magnets Fe and FeSn, at 1.7 and 2.6 times the measured."}, "notes": ["BoltzTraP2 interpolated the bands from 315 irreducible k-points. The sums over the Fermi surface are at 300 K, without spin–orbit coupling. The plasma frequency is Drude's, unscreened. All electrons are taken to have one mean free path λ, which isn't calculated. Correlations that make electrons heavier are left out."], "values": {"plasma_frequency_eV": 3.08, "rms_fermi_velocity_1e5_m_per_s": 3.14, "resistivity_times_mean_free_path_1e-16_ohm_m2": 18.1, "lowest_plasma_frequency_eV": 2.96, "highest_plasma_frequency_eV": 3.13, "resistivity_times_mean_free_path_along_best_axis_1e-16_ohm_m2": 17.8, "resistivity_times_mean_free_path_along_worst_axis_1e-16_ohm_m2": 18.3}, "structure": {"cell": {"a": 7.314, "c": 3.286}, "sites": [["Sc", "3f", 0.3872, 0, 0], ["Rh", "1a", 0, 0, 0], ["Pd", "2d", "1/3", "2/3", 0.5], ["Ga", "3g", 0.724, 0, 0.5]], "relaxed_in": "r²SCAN", "starting_structure": "a calculated one from the Open Quantum Materials Database"}, "ground_state": {"method": "r²SCAN", "program": "dft", "energy_above_hull_meV_per_atom": 10, "magnetic_order": "none"}, "notes_on_the_results": {"notes": ["The plasma frequency is 3.13 eV in the ab plane and 2.96 along c, with a root mean square of 3.08. On their own k-mesh, these sums have 0.62 states per eV and atom at the Fermi level.", "The resistivity times λ is 18.3 × 10⁻¹⁶ Ω m² in the ab plane and 17.8 along c, with a harmonic mean of 18.1."]}, "run_times": {"this_property": ["r²SCAN single point with band energies, 2 runs (9 atoms, 324 k-points): 24 s (bands at 64 k-points) and 33 s (bands at 132 k-points) on 4 vCPUs (AMD EPYC).", "r²SCAN single point with band energies, 3 runs (9 atoms, 324 k-points): from 15 s (bands at 315 k-points) to 25 s (bands at 320 k-points) on 16 vCPUs (AMD EPYC), summing to 62 s.", "BoltzTraP2, band interpolation and Boltzmann transport, 3 runs (9 atoms, 6 bands): from 3 s (64 irreducible k-points) to 5 s (315 irreducible k-points) on 4 vCPUs (Intel Xeon), summing to 12 s.", "Together these used 21 vCPU-minutes."]}}